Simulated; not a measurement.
{"formula": "Ag2FeGeSe4", "space_group": "Pmn2_1", "property": "lattice thermal conductivity", "of": {"temperature_K": 600}, "method": {"name": "the phonons' Boltzmann equation with three-phonon, four-phonon and isotope scattering but none by spins, and wave-like tunnelling between branches, on forces from r²SCAN", "program": "The DFT code, phono3py 4.13 and FourPhonon 1.3, with our own scripts for the force constants", "known_error": "In our tests near 300 K, some in PBEsol, crystals that were too anharmonic for this method or had imaginary modes came out at 0.3 to 4 times the measured value."}, "notes": ["The crystal is taken as perfectly ordered, and any mixing of its elements on one kind of site, as in a solid solution, would usually lower the conductivity, and greatly if their masses differ widely.", "An element's sites are numbered in the order in which the structure lists them.", "Wavevectors q are in the reciprocal axes of the conventional cell.", "The remaining notes are on the crystal's structure and ground state.", "r²SCAN can choose the wrong magnetic order, or give one to a crystal that really has none."], "caution": "Some of these results are doubtful; see the notes after them.", "structure": {"cell": {"a": 7.962, "b": 7.293, "c": 6.824}, "sites": [["Ag", "4b", 0.2431, 0.1775, 0], ["Fe", "2a", 0, 0.3468, 0.4731], ["Ge", "2a", 0, 0.6626, 0.9816], ["Se", "2a", 0, 0.3674, 0.8316], ["Se", "2a", 0, 0.6487, 0.3323], ["Se", "4b", 0.2526, 0.1713, 0.3828]], "relaxed_in": "r²SCAN", "starting_structure": "a calculated one from the Materials Cloud three-dimensional crystals database, as copied in the data set Massive Atomic Diversity"}, "values": {"conductivity_W_per_m_K": null}, "ground_state": {"method": "r²SCAN", "program": "dft", "energy_above_hull_meV_per_atom": 19, "magnetic_order": "antiferromagnetic"}, "notes_on_the_results": {"notes": ["Those differ slightly, which adds to the error of any difference between the runs, and can by itself fail a check.", "The conductivity isn't settled, since in displacements as large as thermal motion's at 600 K the cubic forces are 33.6% of the harmonic ones, and we trust force constants of the lattice at rest only up to 30%. The fitted force constants give no imaginary phonon.", "Its phonons' widths are on average 11.7% of their frequencies, where we trust this perturbation theory only up to 8%. Without four-phonon scattering, whose calculated rates are unsure once they are so high, the mean width would be 7.4%. The solution itself came to 0.49 W/(m K), as a mean over directions. That and the figures below may be far off, and count as no values. In our tests, crystals that were too anharmonic mostly came out at 0.4 to 0.9 times their measured conductivities, but CuI at 4 times. The force constants were fitted to the forces in 46 randomly displaced supercells, with Born charges found by perturbation theory with PBEsol+U, on the crystal as relaxed in that, with a U of 3.5 eV on Fe.", "By direction, the solution came to 0.56 W/(m K) along a, 0.39 along b and 0.52 along c.", "The forces are those of the antiferromagnetic state that was calculated, at 0 K. Its spins then have less symmetry than the crystal, so the fit averages the force constants over their domains, and misses the harmonic forces by 0.9%. Heat that the spins carry is left out, and so is their scattering of phonons. That scattering would lower the lattice's part, above all where the spins are disordered. In our test at 300 K, MnF₂, MnO and MnTe, and NiO and Fe₂O₃ with a U, came out at 0.7 to 1.4 times their measured conductivities, but Cr₂O₃ at 3.4 times.", "The heat capacity is 1.65 MJ/(m³ K). In displacements as large as classical thermal motion's, the cubic forces are 34% of the harmonic ones. The strongest bonds set that figure, which says little of a loosely held atom. Over all the modes, most of which carry little heat, the phonons' widths are on average 11.7% of their frequencies, and would be 7.4% without four-phonon scattering. Four-phonon collisions make 36% of the scattering of those that carry the heat.", "Half of the heat is carried by phonons below 22 cm⁻¹, and nine tenths below 86, in a spectrum that reaches 276 and whose widest gap runs from 188 to 209. Half is carried by free paths of over 16 nm, in modes that hold 0.33% of the heat capacity. Half is carried by phonons that are faster than 1.5 km/s, and half by those that live longer than 9.1 ps. These medians follow whichever modes still carry the heat, so more scattering can raise them.", "By frequency, in steps of 20 cm⁻¹ from zero, the shares of the heat are 44, 29, 8, 7, 6 and 2%, with 4% above 120. By branch, counted from the lowest at each wavevector, the first 6 carry 29, 28, 12, 2, 1 and 1%, and the other 42 together 27%.", "These are the 8 modes with the largest shares of the heat on this mesh of 441 wavevectors, each with its number of equivalent wavevectors, its frequency, speed and lifetime, and their joint share: branch 2 at q = (1/7, 0, 0), ×2, 9 cm⁻¹, 1.5 km/s, 88 ps, 5.2%; branch 1 at q = (0, 0, 1/9), ×2, 8 cm⁻¹, 1.4 km/s, 96 ps, 4.5%; branch 3 at q = (0, 1/7, 0), ×2, 23 cm⁻¹, 3.4 km/s, 10 ps, 3.7%; branch 3 at q = (0, 0, 1/9), ×2, 22 cm⁻¹, 3.7 km/s, 9.6 ps, 3.2%; branch 2 at q = (0, 1/7, 1/9), ×4, 15 cm⁻¹, 1.8 km/s, 21 ps, 3.1%; branch 1 at q = (1/7, 0, 0), ×2, 9 cm⁻¹, 1.5 km/s, 47 ps, 3.1%; branch 1 at q = (1/7, 0, 1/9), ×4, 12 cm⁻¹, 1.6 km/s, 28 ps, 3.1%; branch 1 at q = (1/7, 1/7, 1/9), ×8, 16 cm⁻¹, 1.4 km/s, 16 ps, 2.6%. The modes nearest Γ also stand for the longer waves that the mesh misses, so their shares, and those of the lowest frequencies, depend on the mesh. The four-phonon rates are sampled at random, so the lifetime and share of a mode that is scattered mostly that way can be far off.", "It would be 41% higher without four-phonon scattering, the same with one isotope of each element, and the same by relaxation times, which treat every collision as resisting the flow. Tunnelling between modes gives 36% of it, or 0.17 W/(m K), which is left out of the shares of the heat above. Our own correction for the longest sound waves, which phono3py's mesh samples poorly, gives 12% of the conductivity. In grains of 100 nm, whose walls scatter every phonon, it is 0.42 W/(m K), or 86% as much. That includes 0.17 W/(m K) of tunnelling, which was calculated again with the walls' scattering added to the modes' widths. Of the heat in those grains, tunnelling aside, half is carried below 24 cm⁻¹ and nine tenths below 92, and the lowest three branches carry 61%. With tunnelling, the conductivity within such a grain is 0.49 W/(m K) along a, 0.34 along b and 0.44 along c. Tunnelling isn't calculated again for the mean values without four-phonon scattering and with one isotope of each element, but is held at 0.17 W/(m K).", "By the fitted force constants, the lowest optical mode at Γ is 29 cm⁻¹, moving the atoms mostly along a, with 71% of its kinetic energy on Ag and 29% on Se (14% on Se1 and 13% on Se2); and the lowest mode of the waves that double the cell, at q = (0, 1/2, 0), is 21 cm⁻¹, moving the atoms mostly along a, with 43% of its kinetic energy on Se (19% on Se3 and 12% on Se1) and 41% on Ag. Under 40 cm⁻¹ the fit can be off by tens of cm⁻¹, and can hide a weak instability. A mode can be low because its atoms are heavy, so these shares needn't show which atom is held most loosely.", "At 600 K its phonons are strongly damped. Heat then also shifts their frequencies, which is left out, and can change the value by a third or more.", "A separate calculation of its harmonic spectrum, by frozen waves, found no imaginary mode at its own wavevectors.", "The remaining notes are on the crystal's structure and ground state.", "Without a U, the gap in r²SCAN of a compound with moments on an open d shell can be several times too narrow."]}, "run_times": {"this_property": ["Drawing of randomly displaced supercells: 3 s on 4 vCPUs (AMD EPYC).", "r²SCAN single point, 50 runs (spin-polarised): from 76 s (160 atoms, 1 k-point) to 7.3 min (160 atoms, 2×2×2 k-mesh) on 16 vCPUs (AMD EPYC), summing to 2.0 h.", "PBEsol+U single point, 2 runs (32 atoms, 16 k-points, spin-polarised): 69 to 73 s each on 4 vCPUs (AMD EPYC).", "PBEsol+U single point, 2 runs (32 atoms, spin-polarised): 64 s (54 k-points) and 71 s (64 k-points) on 16 vCPUs (AMD EPYC).", "PBEsol+U search for the lowest filling of the orbitals (32 atoms, 4 k-points, spin-polarised, light settings): 79 s on 16 vCPUs (AMD EPYC).", "PBEsol+U relaxation (32 atoms, 24 k-points, spin-polarised, 6 steps): 84 s on 16 vCPUs (AMD EPYC).", "PBEsol+U single point with band energies, 2 runs (32 atoms, 54 k-points, spin-polarised): 1.8 min (bands at 5 k-points) and 3.9 min (bands at 84 k-points) on 16 vCPUs (AMD EPYC).", "PBEsol+U DFPT permittivity and Born charges with their ground state (32 atoms, 54 k-points, spin-polarised): 5.9 h on 32 vCPUs (Intel Xeon).", "PBEsol+U DFPT permittivity and Born charges with their ground state (32 atoms, 210 k-points, further k-points of its own for the field's response, spin-polarised): 1.9 h on 32 vCPUs (AMD EPYC).", "phono3py and FourPhonon, phonon Boltzmann transport with three-phonon scattering and randomly sampled four-phonon processes, after a fit of force constants to given forces (16 atoms, 441 three-phonon q-points): 3.9 min on 16 vCPUs (AMD EPYC).", "Together these used 285 vCPU-hours."]}}